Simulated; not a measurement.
{"formula": "Zn2(AsO4)(OH)", "space_group": "P-1", "property": "vacancy", "of": {"defect": "H vacancy", "charge": 0}, "method": {"name": "r²SCAN supercell, relaxed in a fixed cell", "program": "dft", "known_error": "In 25 pure metals the vacancy's energy was 0.3 eV from the measured one on average and up to 1.1 eV off, and five vacancies other than O's in compounds with a gap were 0.2 to 1.1 eV too low; no alloy or metallic compound was checked, and of magnetic compounds only two oxides, whose O vacancies were 0.3 and 0.9 eV too high."}, "notes": ["It is in a supercell of 108 atoms that repeats every 10.4 Å.", "In the compound the chemical potential of H is at most its element's, and wherever it is lower, the vacancy costs less by as much.", "Only the neutral defect was calculated, though in a crystal with a gap a charged one may cost less.", "The remaining notes are on the crystal's structure and ground state.", "The gap in r²SCAN is typically 20 to 30% too narrow, by our tests."], "structure": {"cell": {"a": 5.623, "b": 5.815, "c": 6.728, "alpha": 76.57, "beta": 75.97, "gamma": 87.93}, "sites": [["Zn", "2i", 0.0217, 0.2339, 0.3127], ["Zn", "2i", 0.3929, 0.7499, 0.9996], ["H", "2i", 0.4261, 0.4046, 0.3121], ["As", "2i", 0.1687, 0.2539, 0.7748], ["O", "2i", 0.045, 0.7523, 0.996], ["O", "2i", 0.0553, 0.1115, 0.6242], ["O", "2i", 0.2384, 0.5349, 0.6414], ["O", "2i", 0.3526, 0.3906, 0.1983], ["O", "2i", 0.4231, 0.1171, 0.8332]], "relaxed_in": "r²SCAN", "starting_structure": "a measured one from the Crystallography Open Database"}, "values": {"formation_energy_with_its_atom_put_in_its_element_eV": 2.99, "the_same_with_no_atom_moved_eV": 3.07, "element_as": "H₂ molecules", "change_of_net_moment_muB": 1.0}, "ground_state": {"method": "r²SCAN", "program": "dft", "energy_above_hull_meV_per_atom": 0, "magnetic_order": "none"}, "notes_on_the_results": {"notes": ["Relaxing moves the nearest atom, O, by 0.14 Å outwards.", "The crystal's gap in r²SCAN is 3.15 eV, and the vacancy leaves 1.0 empty states in it, about 1.0 eV above the valence band.", "A learned potential (PET-OMat) gave DFT its first guess, and found no other low minimum by pushing the atoms around this vacancy."]}, "run_times": {"this_property": ["The learned potential PET-OMat, relaxations of a supercell with a vacancy (107 atoms, 1 defect position): 3.2 min on 16 vCPUs (AMD EPYC).", "r²SCAN relaxation in a fixed cell, 3 runs (8 k-points): from 34 s (108 atoms, 4 steps) to 92 s (107 atoms, spin-polarised, 6 steps) on 16 vCPUs (AMD EPYC), summing to 3.2 min.", "r²SCAN single point, 4 runs: from 12 s (18 atoms, 108 k-points) to 2.3 min (107 atoms, 18 k-points, spin-polarised) on 16 vCPUs (AMD EPYC), summing to 5.2 min.", "r²SCAN single point (18 atoms, 48 k-points): 12 s on 4 vCPUs (AMD EPYC).", "Together these used 3.1 vCPU-hours.", "Its runs, timed or not, include those on the perfect crystal, but not any shared ones behind its element's energy."]}}